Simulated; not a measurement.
{"formula": "Sr3PbO", "space_group": "Pm-3m", "property": "orbital make-up of the electronic states", "method": {"name": "r²SCAN+rVV10, with Löwdin's projections of the states", "program": "our DFT code", "known_error": "In our tests on 61 crystals, our DFT code and VASP agreed within 0.05 eV on a centre and 1 point on a share nine times in ten, but another choice of orbitals often changes a share by 10 to 60% of itself, and typically moves a centre by 0.1 eV, or by 0.3 for an early metal's d and 0.7 for a metal's p."}, "notes": ["Our DFT code projects the states on free atoms' orbitals, made orthogonal by Löwdin's method, and our own script averages over energy, so counts and shares are approximate.", "A shell's centre is the mean energy of the middle 80% of its filled states, over all its element's atoms, and its marks are the means around their 10% and 90% points. Its count includes its share of the bonds, so a formally empty shell has one too.", "What a shell has below the lowest energy that is counted, as in the 2s bands of N, O and F, is left out, so its count can be short.", "Energies are from the Fermi level, and states are counted down to −12 eV, or −17 for Pb 6s. A shell may have gaps between its marks, so its centre is a mean and needn't be a level. Weight in a distant band can pull a mark far out, and the centre too.", "Densities of states are of both spins, and are converged to about 5%, except beside narrow peaks and in dips. Those at the Fermi level are averaged over about 0.1 eV, so beside a steep edge they take in its tail.", "The rest of the states lies in shells that aren't named, such as most elements' outer s, or in no orbital, as between the atoms. Most metals' empty p shells aren't projected on, so their neighbours' counts and shares take in part of that weight.", "The empty d shell of Sr is projected on for the shares, and not for the counts.", "The d shell of Sr is wide enough to take in part of the neighbours' states, so its weight at the Fermi level can be too high.", "These states are calculated without spin–orbit coupling, which would split Pb 6p."], "caution": "The crystal's structure or ground state is in some doubt; see the notes after the results.", "values": {"filled_shells": {"Pb 6s": {"electrons_per_atom": 1.7, "centre_eV": -8.36, "lower_mark_eV": -8.6, "upper_mark_eV": -8.0}, "Pb 6p": {"electrons_per_atom": 4.5, "centre_eV": -1.57, "lower_mark_eV": -2.4, "upper_mark_eV": -0.9}, "O 2p": {"electrons_per_atom": 5.4, "centre_eV": -4.59, "lower_mark_eV": -5.1, "upper_mark_eV": -4.1}}, "states_at_the_fermi_level_per_eV_per_atom": 0.003, "mean_states_per_eV_per_atom_in_ranges_from_the_fermi_level": {"−1.5 to 0 eV": 0.37, "−0.3 to 0 eV": 0.009, "0 to 0.3 eV": 0.014, "0 to 1.5 eV": 0.3}, "shares_at_the_fermi_level_percent": {"Sr 4d": 63, "Pb 6p": 29, "the rest": 7}, "states_at_the_fermi_level_per_eV_per_atom_of_its_element": {"Sr 4d": 0.003, "Pb 6s": 0.0, "Pb 6p": 0.004, "O 2p": 0.0}}, "structure": {"cell": {"a": 5.14}, "sites": [["Sr", "3c", 0, 0.5, 0.5], ["Pb", "1a", 0, 0, 0], ["O", "1b", 0.5, 0.5, 0.5]], "relaxed_in": "r²SCAN+rVV10", "starting_structure": "a measured one from the Crystallography Open Database"}, "ground_state": {"method": "r²SCAN+rVV10", "program": "our DFT code", "energy_above_hull_meV_per_atom": 0, "magnetic_order": "none"}, "notes_on_the_results": {"notes": ["Within 1.5 eV of the Fermi level the density of states, per eV and atom and averaged over about 0.1 eV, is highest (1.21) at −1.20 eV. It stays above half of that from −1.38 to −0.98 eV. Within 1.5 eV of the Fermi level it is lowest (0.003) at the Fermi level.", "The remaining notes are on the crystal's structure and ground state.", "The ground state's bands, in r²SCAN+rVV10, touch or overlap only slightly, and that functional can close a real gap."]}, "run_times": {"this_property": ["Our DFT code, r²SCAN+rVV10 single point with density of states, 2 runs (5 atoms, 7×7×7 k-mesh, 13×13×13 k-mesh for the density of states): 11 to 13 s each on 4 vCPUs (AMD EPYC).", "Of these, the runs added for the analysis of the shells (methods run: r²SCAN+rVV10) used 52 vCPU-seconds.", "Of these, the runs added for the analysis of the Fermi level (methods run: r²SCAN+rVV10) used 44 vCPU-seconds.", "A calculation may also rest on runs that weren't added for it."]}}